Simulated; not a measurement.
{"what": "Modifying a surface, as before an etch: added Br, on bare Mo(211)", "coverage": "6 Br atoms in the cell, which is 6.2 per nm², or 3/4 for each (1×1) cell of the unreconstructed face", "series": "The coverage changes, through 1, 2, 4, 6, 8, 12 and 16 in the cell.", "method": "Plane-wave PAW DFT in our DFT code, with a smooth cutoff centred on 570 eV, a shifted 3×4 mesh, a dipole correction, and Gaussian smearing of 0.2 eV, extrapolated to zero. Slabs and gases were relaxed in r²SCAN+rVV10. RPBE and rev-vdW-DF2 are single points on the r²SCAN+rVV10 structures and lattice, and of those only rev-vdW-DF2 has dispersion. The cell keeps the untreated lattice, so a modified layer can be strained. Energies have no zero-point, thermal or spin–orbit terms, and none is a barrier. Each slab's energy had a search for lower electronic states, spin-polarised ones included. Each gas is the lowest of a few shapes, in each functional's own lowest spin, which needn't be the measured ground state.", "starting_surface": "Mo₆₄, over 96.8 Å². The slab was cut from the bulk crystal, with 8 atomic layers. The lowest 3 are held at the bulk's places.", "search": "Basin hopping with short anneals, on the learned potentials PET-MAD-XS and PET-MAD-S (1.6), which have no spin, tried 7,007 structures, with the added atoms on the surface, in its bonds and beneath it. The lowest structures at a lower coverage (repeated at other sites) and with other added elements were also tried here, first on a learned potential. The surface's own atoms could move, but none was added or lost. A structure didn't count if a molecule had come off, if two like added atoms had bonded, if one lay among the held atoms, or if it stood over 6 Å above the starting top. DFT calculated 8 of them and relaxed 7, with PET-MAD-S choosing the optimiser's steps. 8 others went uncalculated, for want of time. The lowest in this cell needn't be the real surface's form, nor one that it can reach.", "known_errors": "This kind's check against measurements passed for structures, and missed for energies and levels. In r²SCAN+rVV10, 25 bond lengths of adatoms on metals, Si and Ge were off by a mean 1.3% (0.03 Å), and the commonest site was right in all 30 layers, though for I on Ni(100) the lowest structure was a rebuilt one, and not the measured overlayer. It overbound H, O, Cl and I on metals by a mean 12% of the bond to the free atom (0.41 eV in 14 cases, against a mark of 8%), and by 28% in the four with a halogen. On those 14, rev-vdW-DF2 erred by 12% and RPBE by 5%. They take the lowest calculated coverage, which can be below the measured one. In r²SCAN+rVV10, eight changes of a work function, ionisation energy or electron affinity were off by a mean 38% (0.51 eV, against a mark of 25%), and 11 of 12 measured signs were right. The largest error was 87% (2.6 eV), for O on diamond, where the search found a rebuilt layer that the real surface needn't have. Against nine measured enthalpies of reactions among main-group gases, the bare electronic energies were off by a mean 2% (0.16 eV) in r²SCAN+rVV10, 8% in RPBE, 5% in rev-vdW-DF2 and 2% in HSE06. Against four of tungsten's fluorides, which also lack spin–orbit coupling, r²SCAN+rVV10 overbound by a mean 7% (0.9 eV). Removal energies haven't been checked against measurements, and aren't etch rates. They can jump by several eV between coverages, with how well the hole heals. Of about 1,600 whose remaining atoms another calculation also reached, a fifth were over 10% lower with the rest in its lowest known form. RPBE's removal energies can be far below the others'. In one test each on Si, TiN and HfO₂, relaxing the slabs in RPBE at its own volume raised them by 1, 5 and 19% (up to 0.65 eV), which closed under a fifth of that difference. A second search, twice as hard and from another seed, ended over 0.05 eV a cell above or below the first in 3 of 78 plain overlayers, and in 33 of 76 rebuilt layers. Those 33 differed by a median 3% of the mean reaction energy (0.04 eV), and four by over 10%. On the same structures and one k-point, VASP differed from our DFT code by a mean 0.7% in both 173 reaction energies (0.01 eV) and 100 removal energies (0.03 eV).", "doubts": ["Some of these results are doubtful; see the notes after them."], "lowest_structure_in_r²SCAN+rVV10": "The added atoms lie on the surface, and break none of its back bonds.", "reaction_energies_eV (negative is downhill)": [{"reaction": "1/2 Br₂(g) → Br(surface)", "mean_from_the_starting_surface": {"r²SCAN+rVV10": -3.08, "RPBE": -2.33, "rev-vdW-DF2": -2.8}, "methods_on_its_sign": "they agree", "mean_from_4_to_6_in_the_cell": {"r²SCAN+rVV10": -2.54, "RPBE": -1.61, "rev-vdW-DF2": -2.28}}, {"reaction": "Br(g) → Br(surface)", "mean_from_the_starting_surface": {"r²SCAN+rVV10": -4.24, "RPBE": -3.45, "rev-vdW-DF2": -4.05}, "methods_on_its_sign": "they agree"}, {"reaction": "HBr(g) → Br(surface) + 1/2 H₂(g)", "mean_from_the_starting_surface": {"r²SCAN+rVV10": -2.55, "RPBE": -1.86, "rev-vdW-DF2": -2.36}, "methods_on_its_sign": "they agree"}], "taking_off_an_atom": {"about": "The energy to take one atom of the surface into the gas, alone or with ligands from within 5 Å. PET-MAD-S ranked up to 12 unlike atoms that have enough within that reach, mostly with only their own and the nearest others, and DFT relaxed what the easiest of those left behind. That had no further search, so each value is an upper bound on its reaction's energy in this cell. A lone atom was taken from a modified site. Bonds and moves are net changes, since a like atom can drop into the hole. Only these products were tried.", "from_this_surface": [{"leaves_as": "Mo(g)", "its_unpaired_electrons_in_r²SCAN+rVV10": 6, "energy_eV": {"r²SCAN+rVV10": 6.78, "RPBE": 6.31, "rev-vdW-DF2": 7.49}, "methods_on_the_sign": "they agree", "bonds_cut": {"Mo–Mo": 5, "Mo–Br": 1}, "net_bonds_gained_by_the_rest": {"Mo–Br": 1}, "atoms_tried": 4, "largest_move_of_the_rest_Å": 1.6, "doubts": ["Some of these results are doubtful; see the notes after them."], "notes_on_the_results": {"doubts": ["It's magnetic in r²SCAN+rVV10 (0.8 μB over all atoms) but hardly or not at all in RPBE, so that may be r²SCAN's known excess of magnetism."]}}, {"leaves_as": "MoBr₄(g)", "its_unpaired_electrons_in_r²SCAN+rVV10": 2, "energy_eV": {"r²SCAN+rVV10": 9.48, "RPBE": 6.43, "rev-vdW-DF2": 9.0}, "methods_on_the_sign": "they agree", "bonds_cut": {"Mo–Mo": 5, "Mo–Br": 8}, "its_ligands": "It had 2 of its 4 ligands, and took 2 from other atoms.", "atoms_tried": 6, "largest_move_of_the_rest_Å": 0.15, "doubts": ["Some of these results are doubtful; see the notes after them."], "notes_on_the_results": {"doubts": ["It's magnetic in r²SCAN+rVV10 (1.1 μB over all atoms) but hardly or not at all in RPBE, so that may be r²SCAN's known excess of magnetism."]}}], "from_the_starting_surface": [{"leaves_as": "Mo(g)", "its_unpaired_electrons_in_r²SCAN+rVV10": 6, "energy_eV": {"r²SCAN+rVV10": 7.0, "RPBE": 6.47, "rev-vdW-DF2": 7.65}, "methods_on_the_sign": "they agree", "bonds_cut": {"Mo–Mo": 5}, "atoms_tried": 3, "largest_move_of_the_rest_Å": 0.06, "doubts": ["Some of these results are doubtful; see the notes after them."], "notes_on_the_results": {"doubts": ["It's magnetic in r²SCAN+rVV10 (1.6 μB over all atoms) but hardly or not at all in RPBE, so that may be r²SCAN's known excess of magnetism.", "In r²SCAN+rVV10 the program warned of: unconfirmed state.", "In RPBE the program warned of: unconfirmed state.", "In rev-vdW-DF2 the program warned of: unconfirmed state."]}}]}, "the_modified_layer": {"about": "All in r²SCAN+rVV10, as means over each group. For the surface's own atoms, two numbers are the values before and after the modification. Bonds are judged by distance. A back bond joins two of the starting surface's atoms, other than H and terminal groups, and counts as broken once it's 25% longer or another atom has gone into it. ICOHP (more negative for a stronger covalent bond, and not a bond energy) and the bond order ICOBI come from our DFT code's own, still provisional projection, and compare only between bonds of the same elements. Bader's charges are left out where their basins are in doubt. Löwdin's depend on the projection, and show only trends.", "added_atoms": [{"atoms": "4 Br, bonded to 2 Mo", "height_over_those_Å": 2.17, "Bader_charge_e": -0.53, "Löwdin_charge_e": -0.26, "Br–Mo": {"length_Å": 2.604, "ICOHP_eV": -2.49, "ICOBI": 0.4}}, {"atoms": "2 Br, bonded to 3 Mo", "height_over_those_Å": 1.94, "Bader_charge_e": -0.52, "Löwdin_charge_e": -0.18, "Br–Mo": {"length_Å": 2.718, "range_Å": [2.67, 2.77], "ICOHP_eV": -1.69, "ICOBI": 0.27}}], "lowest_and_highest_added_atom_over_the_starting_top_Å": [1.64, 2.25], "mean_distance_to_the_nearest_like_added_atom_Å": {"Br": 3.65}, "the_surface's_atoms": [{"atoms": "6 Mo, bonded to 1 Br of the added atoms", "rise_Å": 0.05, "Bader_charge_e": [-0.09, 0.15], "change_of_Löwdin_charge_e": 0.11, "back_bonds_an_atom": {"before": 5.7, "kept": 5.7}, "kept_back_bonds": {"to": "Mo", "length_Å": [2.669, 2.694], "ICOHP_eV": [-2.4, -2.25], "ICOBI": [0.668, 0.622]}}, {"atoms": "4 Mo, bonded to 2 Br of the added atoms", "rise_Å": 0.08, "Bader_charge_e": [-0.16, 0.25], "change_of_Löwdin_charge_e": 0.17, "back_bonds_an_atom": {"before": 5.0, "kept": 5.0}, "kept_back_bonds": {"to": "Mo", "length_Å": [2.644, 2.684], "ICOHP_eV": [-2.58, -2.3], "ICOBI": [0.743, 0.65]}}], "broken_back_bonds_in_the_cell": 0, "the_cell's_net_and_summed_absolute_moments_μB": {"before": [0.0, 1.5], "after": [-0.0, 0.5], "note": "0.5 of that last sum lies on the held atoms at the slab's back, and not in the modified layer."}}, "levels_eV": {"work_function_before_and_after": {"r²SCAN+rVV10": [4.2, 4.74], "RPBE": [3.93, 4.51], "rev-vdW-DF2": [4.35, 4.81]}, "its_change": {"r²SCAN+rVV10": 0.54, "RPBE": 0.58, "rev-vdW-DF2": 0.46}}, "other_structures": {"others_that_r²SCAN+rVV10_relaxed_to_within_0.01_to_0.2_eV_a_cell": 1, "some_with_other_sites_or_bonds (which needn't be the next lowest)": [{"r²SCAN+rVV10_energy_above_this_one_eV_a_cell": 0.3, "added_atoms": "4 Br bonded to 3 Mo; 2 Br bonded to 2 Mo. Broken bonds of the surface's own: 0."}, {"r²SCAN+rVV10_energy_above_this_one_eV_a_cell": 1.91, "added_atoms": "3 Br bonded to 2 Mo; 3 Br bonded to 3 Mo. Broken bonds of the surface's own: 4. New ones: 2."}]}, "structure": {"about": "Relaxed in r²SCAN+rVV10, in Cartesian Å, and without its 32 deepest atoms.", "cell": [[10.891, 0.0, 0.0], [0.0, 8.893, 0.0], [0.0, 0.0, 28.0]], "added": ["Br 4.94 3.83 13.03", "Br 10.38 3.83 13.03", "Br 5.01 8.89 13.02", "Br 10.45 8.89 13.02", "Br 7.61 6.10 12.42", "Br 2.17 6.10 12.42"], "others": ["Mo 6.28 4.39 10.86", "Mo 0.84 4.39 10.86", "Mo 9.10 4.46 10.85", "Mo 3.65 4.46 10.85", "Mo 6.44 0.03 10.85", "Mo 1.00 0.03 10.85", "Mo 3.59 0.02 10.85", "Mo 9.04 0.02 10.85", "Mo 7.28 6.68 9.73", "Mo 1.83 6.68 9.73", "Mo 7.26 2.24 9.71", "Mo 1.82 2.24 9.71", "Mo 4.53 2.19 9.68", "Mo 9.98 2.19 9.68", "Mo 9.99 6.68 9.67", "Mo 4.54 6.68 9.67", "Mo 0.07 0.00 8.42", "Mo 5.52 0.00 8.42", "Mo 5.50 4.45 8.40", "Mo 0.06 4.45 8.40", "Mo 8.21 4.45 8.38", "Mo 2.76 4.45 8.38", "Mo 8.21 8.89 8.36", "Mo 2.76 8.89 8.36", "Mo 9.10 6.67 7.17", "Mo 3.65 6.67 7.17", "Mo 3.66 2.22 7.16", "Mo 9.10 2.22 7.16", "Mo 6.38 2.23 7.16", "Mo 0.93 2.23 7.16", "Mo 6.37 6.67 7.15", "Mo 0.92 6.67 7.15"]}, "notes_on_the_results": {"doubts": ["Of the starting surface: It's magnetic in r²SCAN+rVV10 (1.5 μB over all atoms) but hardly or not at all in RPBE, so that may be r²SCAN's known excess of magnetism."]}, "run_times": ["r²SCAN+rVV10 relaxation of the starting surface in our DFT code, with other functionals' single points (64 atoms): 2,673 s on 32 vCPUs (AMD EPYC).", "r²SCAN+rVV10 relaxations of a gas in our DFT code, with other functionals' single points, 6 runs (1 to 5 atoms): 29 to 1,034 s each on 8 vCPUs (AMD EPYC).", "relaxations with the treatment undone, on the learned potential PET-MAD-S (1.6): 40 s on 32 vCPUs (AMD EPYC 9755).", "r²SCAN+rVV10 relaxations of the surfaces that products leave behind, in our DFT code, with other functionals' single points, 2 runs (63 to 69 atoms): 2,198 to 17,780 s each on 32 vCPUs (AMD EPYC, Intel Xeon).", "basin hopping on the learned potentials PET-MAD-XS and PET-MAD-S (1.6), 2 runs (70 atoms): 620 to 627 s each on 16 vCPUs (Intel Xeon).", "r²SCAN+rVV10 relaxations of a coverage's candidates in our DFT code, with other functionals' single points (70 atoms): 18,024 s on 32 vCPUs (AMD EPYC).", "relaxations with a learned potential, and not DFT, 3 runs (70 atoms): 1 s each on one shared H100."]}